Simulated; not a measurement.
{"formula": "LaYNi", "space_group": "P2_1/m", "property": "optical response and colour of a metal", "method": {"name": "r²SCAN", "program": "dft", "known_error": "In our tests on 21 metals, its reflectance near 633 nm missed the measured one by 4 percentage points in the median, but by 19 to 28 in copper, TiN and AuAl₂, and in an earlier test by 38 in VN."}, "notes": ["The spectrum is that of independent particles, without local fields or spin–orbit coupling. The free electrons' damping isn't calculated, but taken as 0.1 eV. The transitions between bands are smeared by 0.1 eV, and their lifetimes, which would smooth peaks and dips, are left out.", "A reflectance is a flat surface's at normal incidence, and the colour is that of its mirror reflection in daylight. They and ε are means over polarisations. The film is free-standing and has that mean ε, and the sunlight is AM1.5G. The sphere is far smaller than the wavelength, and a value for a range is a mean over photon energy.", "r²SCAN misplaces the f levels of La, so the transitions from or to them are unreliable.", "The lowest plasmon is taken as the first energy at which ε₁ rises through zero with an ε₂ under 2, or under 5 if that zero is sharp. The strongest peak of energy loss can lie far higher. Over 8 eV ε₁ often grazes zero, so the plasmon can be many eV wide, and another zero could have counted. Its energy hasn't been tested against measurement."], "values": {"unscreened_plasma_energy_of_free_electrons_eV": 2.64, "least_unscreened_plasma_energy_over_polarisations_eV": 2.24, "polarisation_of_plasmon_and_onset": "in the direction in which the crystal conducts best", "lowest_plasmon_eV": 11.83, "interband_onset_eV": null, "reflectance_percent": {"450 nm": 50, "550 nm": 53, "633 nm": 54, "650 nm": 54}, "permittivity_at_633_nm": {"ε1": -1.3, "ε2": 18}, "interband_ε2": {"0.5 eV": 73, "0.75 eV": 42, "1 eV": 28, "1.25 eV": 27, "1.5 eV": 27, "2 eV": 18, "3 eV": 12, "5 eV": 5.6}, "plasmonic_quality_−ε1/ε2_at_633_nm": 0.07, "colour_CIELAB": {"L*": 78, "a*": 0, "b*": 3, "C*": 3}, "sunlight_absorbed_by_an_opaque_piece_percent": 43, "daylight_through_a_10_nm_film_percent": 27, "width_of_hyperbolic_range_eV": 0.0, "absorption_of_a_small_sphere_in_water_um2_per_um3": {"400 to 700 nm": 18, "700 to 1350 nm": 5.4}, "mean_interband_ε2_from_800_to_2500_nm": 36}, "structure": {"cell": {"a": 5.534, "b": 4.441, "c": 6.934, "beta": 108.66}, "sites": [["La", "2e", 0.0086, 0.25, 0.3082], ["Y", "2e", 0.5689, 0.25, 0.8179], ["Ni", "2e", 0.1349, 0.25, 0.9563]], "relaxed_in": "r²SCAN", "starting_structure": "a calculated one from the Alexandria database"}, "ground_state": {"method": "r²SCAN", "program": "dft", "energy_above_hull_meV_per_atom": 42, "magnetic_order": "none"}, "notes_on_the_results": {"notes": ["The free electrons' plasma energy is 2.64 eV (3.0 along b, 2.6 at 3° from a and 2.2 nearly perpendicular to the ab plane). The plasmon is given for light polarised in the direction in which the crystal conducts best. With the transitions between bands, the lowest plasmon lies at 11.83 eV, where that polarisation's ε₁ rises through zero and ε₂, with the free electrons' part, is 0.66.", "For light polarised in the direction in which the crystal conducts best, the ε₂ of the transitions between bands is already over 1 at 0.3 eV, the lowest energy that is looked at, so no onset is given. A clear window, in which it stays under 1 just above the plasmon, is looked for only where the plasmon lies under 5 eV.", "At 633 nm, by axis, ε is −4.3 + 16i along b, −0.65 + 19i at 46° from c and 1.1 + 20i at 27° from a. Depending on the polarisation, the reflectance runs from 53 to 56%, a contrast of 3 points.", "The absorption of a small sphere of it in water has no strong, clear peak between 0.5 and 5 eV, but rises to 97 μm² per μm³ by 5 eV. The sphere's plasmon needs ε₁ near −3.5 and a small ε₂.", "From 0.3 eV, the lowest energy that is looked at, to 1.48 eV, ε₁ is negative for one polarisation and positive for another, and that is the widest of several such stretches. But to count as hyperbolic it has to be larger in size than ε₂ in both, and no such range is 0.05 eV wide. Within that stretch it comes nearest at 0.99 eV, where ε is −11 + 27i along b and 11 + 28i at 35° from a."]}, "run_times": {"this_property": ["r²SCAN single point with independent-particle optics (6 atoms, 360 k-points, 130 bands, k·p interpolation between the k-points): 91 s on 4 vCPUs (AMD EPYC)."]}}